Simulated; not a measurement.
{"fragment": "SiHF3", "formula": "SiHF3", "face": "C49-TiSi₂(021)", "about": "Part of a network of reactions for the thermal atomic layer deposition of TiSi2 on itself. The slab was cut from the crystal at rev-vdW-DF2's lattice (a = 3.537, b = 13.585, c = 3.572 Å), and is 8.6 Å thick, with its lowest 56% of atoms held and Si outermost. In rev-vdW-DF2 it had the lowest surface energy, by only 0.1%, of 34 endings of 9 low-index faces that aren't polar, each in its smallest cell, at chemical potentials midway between those of the film's equilibria with its two neighbouring solids. In rev-vdW-DF2's tests of this slab with Cl, CO and an adatom, a finer k-mesh than the energies' moved an energy of adsorption by up to 0.010 eV (0.7%), a wider cell (where the site was the same) by 0.01 eV (0.8%), and more held layers by 0.04 eV (3.3%), where the percentages are of those energies' mean size. By rev-vdW-DF2's static energies this ending would take up more Si even at the film's Si-poor limit, so a lone fragment here binds to a face that would probably be partly covered. The solid TiSi2 of a cycle's reactions is the usual form, against which this one's static energy is -0.015 eV an atom in rev-vdW-DF2. The film is taken to be this form of the crystal, though it may grow in another, or be amorphous.", "method": "Plane-wave PAW DFT. rev-vdW-DF2 made the structures and vibrations, from starts that learned potentials proposed, and r²SCAN+rVV10, optB88-vdW and RPBE are single points on those structures. optB88-vdW is close kin to rev-vdW-DF2, so their agreement shows little, and RPBE has no dispersion, so it binds large fragments too weakly. A star marks what is adsorbed. Each fragment is alone in its cell on a clean face, where a film that grows is crowded and rough. Energies are electronic, with no zero-point energy unless they say so. The slab is Ti30Si60, with its lowest 50 atoms held, in a cell of 1.36 nm² by 27.5 Å, with a dipole correction. Its k-mesh is 2×2 shifted for structures and 3×3 for energies, which are extrapolated from a Gaussian smearing of 0.2 eV. Each energy had a search for lower electronic states. rev-vdW-DF2's also tested for a magnet, and the other methods have spin only where it found one. Free molecules and solids were relaxed in rev-vdW-DF2 too, in cells and meshes of their own, and each method has one cutoff for them and the slab. Atoms count as bonded within 1.22 times the sum of their covalent radii plus 0.1 Å, and hollows of different stacking aren't told apart. Wavenumbers are with the slab held still, so by the reduced mass the stretch of a bond to one of its atoms is too low, by up to about half where that atom is much the lighter.", "search": "The learned potential PET-MAD relaxed 112 starts, which were made by bringing the free molecule down onto the face, so a form that lies behind a barrier isn't among them. It then tried 64 changes to the lowest. Another learned potential relaxed 144 more starts. DFT relaxed 5 of the proposed structures.", "known_errors": ["Against 9 binding energies of H, O and small molecules on Ru, Rh and Ir, derived from measurements, the mean absolute error was 0.33 eV (29% of the mean size) in rev-vdW-DF2, 0.49 (43%) in r²SCAN+rVV10, 0.33 (29%) in optB88-vdW and 0.29 (25%) in RPBE. In rev-vdW-DF2, all of them were too strong. RPBE's error is mostly that of NH₃ and two alkanes, which it binds too weakly or not at all. In rev-vdW-DF2, 7 differences between them of over 0.2 eV (0.61 on average) were 25% off, and 100% had the right sign. So rev-vdW-DF2 missed our pass mark (0.2 eV and 25%, with differences under 50% off and 85% right in sign). Trends between faces are barely tested. No measured case had a halogen, a precursor or a large ligand, or was on Mo or a compound.", "A random 75 early fragments were searched again, about three times as hard and from another seed. In rev-vdW-DF2 that found a state over 0.1 eV lower (3% of a mean formation energy) in 6 of them, by at most 0.8 eV. The larger ones among them had had about 50 to 65 starts on PET-MAD, where later ones have 112."], "adsorption_energy_eV": {"reaction": "SiHF3(g) → SiHF3*", "rev-vdW-DF2": -0.21, "r²SCAN+rVV10": -0.23, "optB88-vdW": -0.27, "RPBE": 0.06, "range": "0.33 eV, 171% of their mean size (0.06 eV without RPBE)", "signs": "differ, but only by RPBE's"}, "formation_energy_eV": {"reaction": "3 HF(g) + SiH4(g) → SiHF3* + 3 H2(g)", "rev-vdW-DF2": -4.12, "r²SCAN+rVV10": -4.38, "optB88-vdW": -4.34, "RPBE": -3.46, "range": "0.92 eV, 23% of their mean size (0.26 eV without RPBE)", "signs": "agree"}, "desorption": {"about": "Whole, by detailed balance with an ideal gas, assuming that every collision sticks with no barrier, on 15 sites a nm². It may react sooner. The adsorbate's atoms vibrate harmonically on a rigid slab, with imaginary modes and those under 50 cm⁻¹ raised to that, which understates the entropy of what is loosely bound.", "°C": [200, 300, 400], "rev-vdW-DF2_zero_point_change_on_adsorbing_eV": 0.02, "free_energy_of_adsorption_at_10_Pa_eV": {"rev-vdW-DF2": [0.89, 1.1, 1.31], "r²SCAN+rVV10": [0.87, 1.08, 1.29], "optB88-vdW": [0.83, 1.04, 1.25]}, "log10_rate_constant_per_s": {"rev-vdW-DF2": [13.4, 13.6, 13.7], "r²SCAN+rVV10": [13.2, 13.4, 13.5], "optB88-vdW": [12.7, 13.0, 13.2], "range": [0.7, 0.6, 0.5]}, "unbound_at_this_structure_or_too_weakly_bound_for_a_rate_in": ["RPBE"]}, "in_rev-vdW-DF2": {"bonded": "no bond to the slab", "bonds_to_the_slab_Å": "none, and the nearest contact is 3.44 Å", "own_bonds_Å": {"F1–Si2": 1.59, "Si2–H3": 1.47, "Si2–F4": 1.58, "Si2–F5": 1.59}, "bader_charge_e": -0.04, "bader_charges_e": {"F1": -0.86, "Si2": 3.15, "H3": -0.64, "F4": -0.84, "F5": -0.86}, "work_function_eV": {"clean": 4.95, "with_it": 5.07}, "largest_move_of_a_slab_atom_Å": 0.01, "wavenumbers_cm-1": "12 15 27 35 37 43 289 290 397 792 799 806 933 949 2292", "structure_Å": "F1 0.00 0.00 3.01; Si2 1.50 -0.23 3.46; H3 2.39 0.78 2.88; F4 1.55 -0.18 5.05; F5 1.92 -1.69 3.01"}, "run_times": ["a search for a fragment's poses with the learned potential PET-MAD (95 atoms): 555 s on 16 vCPUs (AMD EPYC).", "relaxations with a learned potential, and not DFT (95 atoms): 21 s on one shared H100.", "rev-vdW-DF2 relaxation of a slab, 6 runs (90 to 95 atoms): 52 to 335 s each on 16 vCPUs (AMD EPYC, Intel Xeon).", "rev-vdW-DF2 single point on a slab, with a search for lower electronic states, 3 runs (90 to 95 atoms): 22 to 345 s each on 16 vCPUs (AMD EPYC).", "r²SCAN+rVV10 single point on a slab, with a search for lower electronic states, 2 runs (90 to 95 atoms): 124 to 498 s each on 16 vCPUs (AMD EPYC, Intel Xeon).", "optB88-vdW single point on a slab, with a search for lower electronic states, 2 runs (90 to 95 atoms): 66 to 68 s each on 16 vCPUs (AMD EPYC, Intel Xeon).", "RPBE single point on a slab, with a search for lower electronic states, 2 runs (90 to 95 atoms): 38 to 42 s each on 16 vCPUs (AMD EPYC).", "rev-vdW-DF2 force constants of an adsorbate by finite differences in the DFT code (95 atoms): 837 s on 16 vCPUs (Intel Xeon)."]}